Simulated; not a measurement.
{"material": "P-6m2 WN(0001) on Pnma Ni₂Si(001)", "family": "joints between two conductors", "design": {"substrate": "Ni2Si", "film": "WN", "fit": 1}, "method": "One abrupt interface between two stoichiometric slabs in vacuum, at 0 K, with the film strained to the substrate. Indices are on the axes of each space group's standard setting. Each crystal was relaxed beforehand in r²SCAN+rVV10 in VASP. The learned potential PET-MAD ranked its faces and endings, and with D3 chose the arrangement, and but for magnetic metals and some other magnets set the film's thinning and inner displacements and each slab's far face, which DFT holds as they are. r²SCAN+rVV10 in our DFT code (PAW, 480 eV, dipole correction) relaxed up to 6 Å on each side of the interface, and the same atoms of each slab alone, for up to three pairs of endings. The values are those of the pair with the highest work of separation less the cost of its two cuts, which is the potential's less what the bare slabs gain in DFT.", "check_against_measurements": {"summary": "The works were compared with published values for 30 pairs. The 6 pairs of solid elements, whose values rest on estimated surface energies, were 0.27 J/m² off (root mean square), but the 24 of a metal on a carbide, nitride or boride, mostly measured as liquid drops and then raised by 28% (the median by which the solid metals' calculated surface energies exceed their liquids' measured surface tensions), were 1.3 J/m² too high on average, and their differences hardly beat predicting none (1.15 against 1.26 J/m²). The work functions of 41 faces, nearly all of elements, were 0.31 eV off, and 0.11 eV too low on average. Works between other compounds, and the distance, are unchecked. About a fifth of the library was added after this comparison: most of its magnets, ordered alloys and semimetals, every crystal of over 24 atoms, and those with Pr, Nd or a noble gas.", "properties": {"work of separation": {"bar": "missed, with an error in a change of 1.18 J/m², against a bar of 0.45 and 1.44 for predicting no change", "least_change_taken_as_resolved": "1.45 J/m²"}, "contact potential": {"bar": "missed, with an error in a change of 0.41 eV, against a bar of 0.30 and 0.82 for predicting no change", "least_change_taken_as_resolved": "0.45 eV"}}}, "warnings": ["Nothing tests how far the two crystals would react in time, or whether this interface could be grown. Other faces, endings or oxygen contents can give very different values."], "caution": "Some of these results are doubtful; see the notes after them.", "substrate": {"formula": "Ni2Si", "space_group": "Pnma", "lattice_lengths_A": [4.913, 3.698, 6.996], "face": "(001)", "cells_in_the_ending": 1, "outer_planes_before_relaxing": "Ni, Si at 0.4 Å, Ni at 1.0 Å, Ni at 1.6 Å", "on_the_relaxed_bare_face": "each element's outermost atom lies at a depth of 0.0 Å for Ni and 0.2 Å for Si", "bare_work_function_eV": 4.57}, "film": {"formula": "WN", "space_group": "P-6m2", "lattice_lengths_A": [2.845, 2.845, 2.888], "face": "(0001)", "cells_in_the_ending": 1, "outer_planes_before_relaxing": "W, N at 1.4 Å, W at 2.9 Å", "on_the_relaxed_bare_face": "each element's outermost atom lies at a depth of 0.0 Å for W and 1.4 Å for N", "note": "The lattice lengths are the unstrained crystal's, and the bare levels the strained film's.", "bare_work_function_eV": 5.32}, "fit": "8 cells of WN(0001) on 3 of Ni₂Si(001), with [10-10] along [100], in 54.5 Å² and 136 atoms; the film is strained by −0.3% and −2.5% in the plane and +1.2% along its normal", "values": {"work_of_separation_J_per_m2": 5.56, "shortest_distance_across_A": 2.43, "contact_potential_eV": 0.75}, "standard_errors": {"work_of_separation_J_per_m2": 0.05, "contact_potential_eV": 0.21, "shortest_distance_across_A": 0.02}, "definitions": {"work_of_separation_J_per_m2": "The energy to part the interface into two relaxed slabs, with the film still strained.", "shortest_distance_across_A": "The shortest distance between an atom of the substrate and one of the film.", "contact_potential_eV": "The film's work function less the substrate's, on the bare faces that join.", "standard_errors": "Rough allowances for tied endings, a field in a slab, charge in r²SCAN's bands or a semimetal's gap on the k-mesh. They aren't statistical, and leave out the method's own error."}, "search": ["the learned potential PET-MAD, with D3's dispersion, relaxed 96 placings of 6 pairs of endings, and has a work of separation of 5.55 J/m² for this one", "Ni₂Si ends, before relaxing and in one cell of its face, in Ni, Si at 0.4 Å, Ni at 1.0 Å, Ni at 1.6 Å", "WN ends, before relaxing and in one cell of its face, in W, N at 1.4 Å, W at 2.9 Å"], "other_endings": ["in the same DFT with Ni₂Si ending in Si, Ni at 0.4 Å, Ni at 1.2 Å, Si at 1.6 Å, which ranks 0.14 J/m² behind: contact potential +0.32 eV and work of separation 5.47 J/m², with a bare work function of 4.99 eV for Ni₂Si and W–Si nearest across (its joined cell's furthest atom, of W, moved 1.11 Å; less sure, for the start of a reaction or of mixing)", "in the same DFT with Ni₂Si ending in Ni, Si at 0.6 Å, Ni at 1.0 Å, Ni at 1.9 Å, which ranks 0.51 J/m² behind: contact potential +0.58 eV and work of separation 5.06 J/m², with a bare work function of 4.74 eV for Ni₂Si and W–Ni nearest across (its joined cell's furthest atom, of W, moved 1.03 Å; less sure, for the start of a reaction or of mixing)", "another pair of endings ties with the first, in this ranking or in the potential's alone, so its values could have come first"], "bonding": "shortest distance across 2.43 Å (W–Ni, the film's atom first); contacts within 1.17 times their covalent radii and 0.7 Å of both atoms' shortest: W–Ni 33.0 per nm² at 2.43–3.03 Å, W–Si 18.3 per nm² at 2.53–2.78 Å", "structure": {"cell_A": [[0.0, 4.913, 0.0], [-11.094, 0.0, 0.0], [0.0, 0.0, 38.4]], "symbols": "Ni Si Ni Ni Si Ni Ni Si Ni Ni Si Ni Ni Si Ni Ni Si Ni Ni Si Ni Ni Si Ni Ni Si Ni Ni Si Ni Ni Si Ni Ni Si Ni Ni Si Ni Ni Si Ni Ni Si Ni Ni Si Ni Ni Si Ni Ni Si Ni Ni Si Ni Ni Si Ni Ni Si Ni Ni Si Ni Ni Si Ni Ni Si Ni N W N W N W N W N W N W N W N W N W N W N W N W N W N W N W N W N W N W N W N W N W N W N W N W N W N W N W N W N W N W N W N W", "substrate_atoms": 72, "positions_from_the_learned_potential_A": [[-6.47, 1.61, 6.81], [-6.47, 3.96, 7.02], [-4.62, 0.25, 7.75], [-4.62, 2.74, 8.12], [-6.47, 1.53, 8.98], [-6.47, 4.1, 9.32], [-4.62, 0.86, 10.15], [-4.62, 3.45, 10.49], [-6.47, 2.25, 11.21], [-6.47, 4.7, 11.77], [-4.62, 1.03, 12.42], [-4.62, 3.3, 12.8], [-6.47, 1.62, 13.63], [-6.47, 3.89, 14.01], [-4.64, 0.22, 14.71], [-4.64, 2.67, 15.23], [-6.47, 1.46, 15.95], [-6.48, 4.1, 16.35], [-4.64, 0.85, 17.22], [-4.59, 3.43, 17.42], [-6.47, 2.32, 18.29], [-6.57, 4.72, 19.29], [-4.45, 0.89, 19.58], [-4.48, 3.3, 19.64], [-2.77, 1.61, 6.81], [-2.77, 3.96, 7.02], [-0.93, 0.25, 7.75], [-0.92, 2.74, 8.12], [-2.77, 1.53, 8.98], [-2.77, 4.1, 9.32], [-0.92, 0.86, 10.15], [-0.92, 3.45, 10.49], [-2.77, 2.25, 11.21], [-2.77, 4.7, 11.77], [-0.92, 1.03, 12.42], [-0.92, 3.3, 12.8], [-2.77, 1.62, 13.63], [-2.77, 3.89, 14.01], [-0.92, 0.2, 14.66], [-0.92, 2.64, 15.19], [-2.8, 1.47, 15.95], [-2.78, 4.1, 16.23], [-0.93, 0.86, 17.1], [-0.94, 3.42, 17.37], [-2.74, 2.2, 18.21], [-2.68, 4.67, 18.58], [-0.87, 0.94, 19.49], [-0.83, 3.27, 19.62], [-10.17, 1.61, 6.81], [-10.17, 3.96, 7.02], [-8.32, 0.25, 7.75], [-8.32, 2.74, 8.12], [-10.17, 1.53, 8.98], [-10.17, 4.1, 9.32], [-8.32, 0.86, 10.15], [-8.32, 3.45, 10.49], [-10.17, 2.25, 11.21], [-10.17, 4.7, 11.77], [-8.32, 1.03, 12.42], [-8.32, 3.3, 12.8], [-10.17, 1.62, 13.63], [-10.17, 3.89, 14.01], [-8.31, 0.22, 14.71], [-8.3, 2.67, 15.25], [-10.14, 1.43, 15.92], [-10.16, 4.06, 16.23], [-8.29, 0.85, 17.23], [-8.33, 3.45, 17.5], [-10.19, 2.2, 18.13], [-10.27, 4.7, 18.55], [-8.62, 0.93, 19.58], [-8.71, 3.36, 19.74], [-10.74, 1.28, 31.59], [-10.74, 4.57, 30.44], [-10.74, 1.3, 28.91], [-10.74, 4.59, 27.52], [-10.74, 1.31, 26.07], [-10.74, 4.56, 24.57], [-10.74, 1.26, 23.18], [-10.71, 4.56, 21.56], [-2.41, 1.28, 31.59], [-2.42, 4.57, 30.44], [-2.42, 1.3, 28.91], [-2.42, 4.59, 27.52], [-2.41, 1.31, 26.08], [-2.39, 4.57, 24.55], [-2.43, 1.33, 23.3], [-2.54, 4.51, 21.02], [-1.03, 3.74, 31.59], [-1.03, 2.11, 30.44], [-1.03, 3.76, 28.91], [-1.03, 2.13, 27.52], [-1.03, 3.76, 26.07], [-1.02, 2.15, 24.62], [-1.0, 3.75, 23.21], [-1.09, 2.03, 21.77], [-5.19, 1.28, 31.59], [-5.19, 4.57, 30.44], [-5.19, 1.3, 28.91], [-5.19, 4.59, 27.52], [-5.19, 1.31, 26.09], [-5.18, 4.59, 24.67], [-5.18, 1.29, 23.34], [-5.23, 4.57, 21.78], [-3.8, 3.74, 31.59], [-3.8, 2.11, 30.44], [-3.8, 3.76, 28.91], [-3.81, 2.13, 27.52], [-3.79, 3.77, 26.08], [-3.8, 2.14, 24.67], [-3.83, 3.75, 23.3], [-3.89, 2.1, 21.82], [-7.96, 1.28, 31.59], [-7.96, 4.57, 30.44], [-7.96, 1.3, 28.91], [-7.97, 4.59, 27.52], [-7.98, 1.31, 26.09], [-7.98, 4.59, 24.65], [-7.98, 1.3, 23.33], [-7.84, 4.56, 21.76], [-6.58, 3.74, 31.59], [-6.58, 2.11, 30.44], [-6.58, 3.76, 28.91], [-6.58, 2.13, 27.52], [-6.58, 3.77, 26.1], [-6.58, 2.13, 24.61], [-6.58, 3.78, 23.35], [-6.53, 2.14, 20.72], [-9.35, 3.74, 31.59], [-9.35, 2.11, 30.44], [-9.35, 3.76, 28.91], [-9.35, 2.13, 27.52], [-9.36, 3.76, 26.07], [-9.37, 2.13, 24.64], [-9.33, 3.75, 23.19], [-9.23, 2.06, 21.81]], "relaxed_positions_A": [[-6.47, 1.61, 6.81], [-6.47, 3.96, 7.02], [-4.62, 0.25, 7.75], [-4.62, 2.74, 8.12], [-6.47, 1.53, 8.98], [-6.47, 4.1, 9.32], [-4.62, 0.86, 10.15], [-4.62, 3.45, 10.49], [-6.47, 2.25, 11.21], [-6.47, 4.7, 11.77], [-4.62, 1.03, 12.42], [-4.62, 3.3, 12.8], [-6.47, 1.62, 13.63], [-6.47, 3.89, 14.01], [-4.63, 0.23, 14.68], [-4.65, 2.68, 15.27], [-6.47, 1.44, 15.94], [-6.47, 4.1, 16.36], [-4.65, 0.88, 17.23], [-4.6, 3.48, 17.47], [-6.48, 2.31, 18.28], [-6.55, 4.74, 19.23], [-4.44, 0.91, 19.59], [-4.49, 3.29, 19.68], [-2.77, 1.61, 6.81], [-2.77, 3.96, 7.02], [-0.93, 0.25, 7.75], [-0.92, 2.74, 8.12], [-2.77, 1.53, 8.98], [-2.77, 4.1, 9.32], [-0.92, 0.86, 10.15], [-0.92, 3.45, 10.49], [-2.77, 2.25, 11.21], [-2.77, 4.7, 11.77], [-0.92, 1.03, 12.42], [-0.92, 3.3, 12.8], [-2.77, 1.62, 13.63], [-2.77, 3.89, 14.01], [-0.92, 0.21, 14.64], [-0.92, 2.65, 15.23], [-2.8, 1.46, 15.96], [-2.78, 4.09, 16.24], [-0.93, 0.88, 17.1], [-0.94, 3.46, 17.41], [-2.75, 2.22, 18.21], [-2.69, 4.68, 18.6], [-0.89, 0.98, 19.48], [-0.82, 3.29, 19.66], [-10.17, 1.61, 6.81], [-10.17, 3.96, 7.02], [-8.32, 0.25, 7.75], [-8.32, 2.74, 8.12], [-10.17, 1.53, 8.98], [-10.17, 4.1, 9.32], [-8.32, 0.86, 10.15], [-8.32, 3.45, 10.49], [-10.17, 2.25, 11.21], [-10.17, 4.7, 11.77], [-8.32, 1.03, 12.42], [-8.32, 3.3, 12.8], [-10.17, 1.62, 13.63], [-10.17, 3.89, 14.01], [-8.31, 0.22, 14.67], [-8.3, 2.68, 15.29], [-10.14, 1.42, 15.92], [-10.15, 4.07, 16.26], [-8.29, 0.86, 17.21], [-8.32, 3.49, 17.54], [-10.18, 2.22, 18.12], [-10.27, 4.72, 18.61], [-8.59, 0.96, 19.56], [-8.71, 3.35, 19.77], [-10.73, 1.26, 31.58], [-10.73, 4.55, 30.44], [-10.74, 1.28, 28.91], [-10.74, 4.57, 27.52], [-10.74, 1.27, 26.07], [-10.73, 4.53, 24.58], [-10.73, 1.24, 23.17], [-10.7, 4.56, 21.57], [-2.41, 1.26, 31.58], [-2.41, 4.55, 30.44], [-2.42, 1.28, 28.91], [-2.42, 4.57, 27.52], [-2.41, 1.27, 26.09], [-2.4, 4.54, 24.55], [-2.43, 1.28, 23.3], [-2.54, 4.55, 21.02], [-1.03, 3.71, 31.58], [-1.03, 2.09, 30.44], [-1.03, 3.73, 28.91], [-1.03, 2.11, 27.52], [-1.02, 3.73, 26.08], [-1.02, 2.12, 24.63], [-1.0, 3.73, 23.22], [-1.08, 2.02, 21.79], [-5.19, 1.26, 31.58], [-5.19, 4.55, 30.44], [-5.19, 1.28, 28.91], [-5.19, 4.57, 27.52], [-5.19, 1.28, 26.08], [-5.18, 4.56, 24.66], [-5.19, 1.28, 23.33], [-5.24, 4.59, 21.78], [-3.8, 3.71, 31.58], [-3.8, 2.09, 30.44], [-3.8, 3.73, 28.91], [-3.8, 2.11, 27.52], [-3.8, 3.74, 26.07], [-3.8, 2.11, 24.67], [-3.82, 3.73, 23.28], [-3.88, 2.1, 21.84], [-7.96, 1.26, 31.58], [-7.96, 4.55, 30.44], [-7.96, 1.28, 28.91], [-7.96, 4.57, 27.52], [-7.98, 1.28, 26.09], [-7.99, 4.56, 24.63], [-7.98, 1.29, 23.32], [-7.84, 4.58, 21.76], [-6.57, 3.71, 31.58], [-6.57, 2.09, 30.44], [-6.58, 3.73, 28.91], [-6.58, 2.11, 27.52], [-6.58, 3.74, 26.09], [-6.58, 2.11, 24.6], [-6.57, 3.76, 23.34], [-6.54, 2.12, 20.75], [-9.35, 3.71, 31.58], [-9.35, 2.09, 30.44], [-9.35, 3.73, 28.91], [-9.35, 2.11, 27.52], [-9.35, 3.73, 26.07], [-9.37, 2.11, 24.64], [-9.35, 3.75, 23.15], [-9.26, 2.07, 21.81]], "largest_force_eV_per_A": 0.04}, "notes_on_the_results": {"warnings": ["The crystals have begun to react or mix, and the values include that. These atoms have lost at least half of their shortest bonds to their own crystal, and are bonded to the other: 1 W of WN (from N to Ni)."]}, "run_times": ["structure search with the learned potential PET-MAD and D3 (136 atoms): 387 s on 16 vCPUs (AMD EPYC).", "r²SCAN+rVV10 relaxation of a slab in our DFT code, 7 runs (64 to 136 atoms): 63 to 657 s each on 16 vCPUs (AMD EPYC, Intel Xeon).", "r²SCAN+rVV10 single point of a slab in our DFT code, 7 runs (64 to 136 atoms): 74 to 519 s each on 16 vCPUs (AMD EPYC, Intel Xeon)."]}